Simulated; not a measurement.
{"formula": "Cr3Fe3GeAs2", "space_group": "P-62m", "property": "magnetocrystalline anisotropy and orbital moments", "method": {"name": "r²SCAN with spin–orbit coupling, in the projected form, by second variation, summed by tetrahedra, without the spins' canting", "program": "dft", "known_error": "On 20 ferromagnetic metals in our tests, given their measured structures and orders, it had the measured easy direction for 16 and the anisotropy constant within a factor of two for 10, but another order can reverse its sign. r²SCAN has no unique form for spins that can tilt. On 60 random magnets with small cells, in the DFT code but with smearing, older PAW data and coarser k-meshes, the spin–orbit part in its multicollinear form, which we trust less, differed from the projected form's by a median of 21%, and had the other sign for 6."}, "notes": ["The anisotropy is for 0 K, and includes the dipolar energy. We haven't tested the orbital moments against measurements.", "The remaining notes are on the crystal's structure and ground state.", "r²SCAN puts the magnetic metals Cr, Fe and Co too low in energy beside many of their compounds, so one that has been made can seem unstable, most of all where that element is among its competing phases.", "r²SCAN can give a metal moments that are too large, or that the real one lacks, and can choose the wrong order.", "r²SCAN's large moments on Cr made several metals' volumes over 5% too large in our tests."], "values": {"anisotropy_constant_MJ_per_m3": -1.32, "anisotropy_energy_meV_per_magnetic_atom": -0.18, "easy_plane_at_right_angles_to": "c", "direction_is_clear_of_the_k_point_error": true, "field_that_turns_it_out_of_the_plane_T": 7.9, "spin_magnetisation_T": 0.42, "orbital_moments_μB": {"spins along c": {"Cr": -0.005, "Fe": 0.046, "As": 0.003}, "spins along a": {"Cr": -0.005, "Fe": 0.055, "As": 0.002}}}, "structure": {"cell": {"a": 6.143, "c": 3.919}, "sites": [["Cr", "3f", 0.4227, 0, 0], ["Fe", "3g", 0.7639, 0, 0.5], ["Ge", "1a", 0, 0, 0], ["As", "2d", "1/3", "2/3", 0.5]], "relaxed_in": "r²SCAN", "starting_structure": "a calculated one from the Materials Project"}, "ground_state": {"method": "r²SCAN", "program": "dft", "energy_above_hull_meV_per_atom": 114, "magnetic_order": "ferrimagnetic"}, "notes_on_the_results": {"notes": ["In the calculated order, spins are parallel out to 2.51 Å, and opposed in all of the Cr–Fe pairs at 2.87 Å and in all at 2.99 Å. The real crystal's pattern can be another.", "Spin–orbit coupling is added to the collinear state by second variation. In r²SCAN the spin moments within atomic spheres are Cr 3.44, Fe −2.21, As −0.07 μB. The magnetic atoms are taken to be those of Cr and Fe.", "The spins lie in the plane at right angles to c. Along c they cost 0.176 meV per magnetic atom more, so K = −1.32 MJ/m³, to within about 0.03 from the k-points and how they are summed.", "In meV per magnetic atom, the energy along a less that along c is made of −0.135 from spin–orbit coupling in second variation with smearing, +0.001 from removing the smearing and −0.043 from the dipolar fields between the atoms (without a sample's shape). Half the change in each element's spin–orbit energy is Cr −0.034, Fe −0.092, Ge +0.004, As −0.011. That splits what two elements cause together equally between them, and would add up to the first part if second order were exact.", "Orbital moments are means over a site's atoms, projected on orthogonalised (Löwdin) atomic orbitals, in second variation, and positive where parallel to the atom's spin.", "As a magnet it has no easy axis, and so no magnetic hardness.", "The dipolar part is summed over the spin density of the run without spin–orbit coupling. It leaves out each atom's field on itself, taking an atom to be all the points that lie nearest to it. With touching spheres as the atoms, it would be −0.044 meV per magnetic atom, in place of −0.043.", "In its projected form, r²SCAN sees the spin density only along the direction that is being tested, so a tilt of the spins away from that direction has no exchange field. Symmetry lets the spins cant when they lie along some of these directions. The projected form leaves out the energy of that canting, which can exceed the whole anisotropy, and reverse its sign.", "The finest k-mesh has 2,880 points. The directions' energies are summed on it by tetrahedra, which have no smearing but converge more slowly with the k-mesh. The density, the spin and orbital moments and the elements' shares have a Gaussian smearing of 0.1 eV. The PAW data and the cutoff, of 561 eV, are the defaults of the DFT code."]}, "run_times": {"this_property": ["r²SCAN single point (9 atoms, 360 k-points, spin-polarised): 44 s on 4 vCPUs (Intel Xeon).", "NumPy and SciPy, dipolar sum over the spin density: 7 s on 4 vCPUs (Intel Xeon).", "r²SCAN single point with force-theorem magnetic anisotropy, continued from the converged state (9 atoms, 360 k-points, 2,880-point k-mesh for the non-self-consistent bands, spin-polarised): 4.6 min on 4 vCPUs (Intel Xeon).", "Together these used 22 vCPU-minutes."]}}